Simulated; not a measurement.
{"formula": "C16H12Br2CuN4", "space_group": "P-1", "property": "Bader charges", "method": {"name": "r²SCAN+rVV10, with Bader's analysis of the density", "program": "our DFT code", "known_error": "In our tests on over 100 crystals, our DFT code's and VASP's mean charges of an element differed by 0.01 e in the median, and by about 0.3 e at most, in perchlorates, where our DFT code's match a calculation with all the electrons."}, "notes": ["Sites are numbered by element in the order of the structure's list, and are given only where an element's atoms differ by 0.05 e or more.", "A Bader charge is not an oxidation state: in a salt it's usually smaller, and in an alloy it also counts how the atoms share the space.", "Our own script averages the atoms' charges, and gives any maximum of the density on a bond between two like atoms of a non-metal or metalloid to those atoms.", "The remaining notes are on the crystal's structure and ground state.", "r²SCAN binds monovalent Cu in halides too weakly against divalent Cu and the metal, by 0.3 to 0.5 eV for each Cu atom in our tests against measurement. So it makes the real CuCl, CuBr and CuI unstable, and halides with less Cu too stable.", "Without a U, the gap in r²SCAN+rVV10 of a compound with moments on an open d shell can be several times too narrow.", "r²SCAN+rVV10 can choose the wrong magnetic order, or give one to a crystal that really has none."], "values": {"mean_charges_e": {"Cu": 1.02, "C": 0.21, "N": -1.1, "H": 0.1, "Br": -0.64}, "charges_of_unlike_sites_e": {"C1": 0.01, "C2": 1.02, "C3": 0.53, "C4": -0.02, "C5": -0.01, "C6": 0.34, "C7": -0.03, "C8": -0.01, "C9": 0.0, "C10": 0.52, "C11": 0.02, "C12": -0.03, "C13": 0.01, "C14": 0.57, "C15": 0.51, "C16": -0.01, "N1": -0.79, "N2": -0.96, "N3": -1.36, "N4": -1.3, "H1": 0.13, "H2": 0.07, "H3": 0.04, "H4": 0.06, "H5": 0.13, "H6": 0.12, "H7": 0.17, "H8": 0.09, "H9": 0.07, "H10": 0.12, "H11": 0.12, "H12": 0.11, "Br1": -0.6, "Br2": -0.68}, "mean_basin_volumes_Å3": {"Cu": 11.9, "C": 9.9, "N": 11.8, "H": 6.4, "Br": 39.6}}, "structure": {"cell": {"a": 7.906, "b": 9.053, "c": 10.665, "alpha": 91.64, "beta": 94.15, "gamma": 96.57}, "sites": [["Cu", "2i", 0.2135, 0.2175, 0.2688], ["C", "2i", 0.0318, 0.7768, 0.1511], ["C", "2i", 0.0489, 0.9309, 0.1769], ["C", "2i", 0.1684, 0.76, 0.8512], ["C", "2i", 0.1717, 0.5978, 0.8328], ["C", "2i", 0.1715, 0.7022, 0.1811], ["C", "2i", 0.2326, 0.9991, 0.9112], ["C", "2i", 0.2495, 0.9484, 0.5788], ["C", "2i", 0.2685, 0.8005, 0.557], ["C", "2i", 0.2964, 0.8646, 0.913], ["C", "2i", 0.3253, 0.9317, 0.262], ["C", "2i", 0.3257, 0.7791, 0.2369], ["C", "2i", 0.3826, 0.1989, 0.6698], ["C", "2i", 0.3848, 0.0438, 0.6405], ["C", "2i", 0.4226, 0.7464, 0.596], ["C", "2i", 0.4669, 0.0215, 0.3237], ["C", "2i", 0.4788, 0.7156, 0.2717], ["N", "2i", 0.0337, 0.8272, 0.8131], ["N", "2i", 0.0742, 0.9743, 0.8504], ["N", "2i", 0.1901, 0.0034, 0.2316], ["N", "2i", 0.4478, 0.1667, 0.3454], ["H", "2i", 0.0862, 0.2799, 0.8942], ["H", "2i", 0.0992, 0.5558, 0.7456], ["H", "2i", 0.1153, 0.5407, 0.9116], ["H", "2i", 0.1313, 0.9922, 0.5493], ["H", "2i", 0.1656, 0.5834, 0.1617], ["H", "2i", 0.1657, 0.7234, 0.5116], ["H", "2i", 0.2829, 0.1093, 0.9486], ["H", "2i", 0.2687, 0.2493, 0.6409], ["H", "2i", 0.3035, 0.5726, 0.8344], ["H", "2i", 0.4195, 0.8398, 0.9516], ["H", "2i", 0.4411, 0.631, 0.5783], ["H", "2i", 0.4813, 0.5979, 0.251], ["Br", "2i", 0.1786, 0.4056, 0.4235], ["Br", "2i", 0.3339, 0.3518, 0.0831]], "relaxed_in": "r²SCAN+rVV10", "starting_structure": "a measured one from the Crystallography Open Database"}, "ground_state": {"method": "r²SCAN+rVV10", "program": "our DFT code", "energy_above_hull_meV_per_atom": 227, "magnetic_order": "antiferromagnetic"}, "notes_on_the_results": {"notes": ["The remaining notes are on the crystal's structure and ground state.", "Its volume ends 5% smaller than in the measured structure from which it began. The calculation leaves out thermal and zero-point expansion.", "The spins lie 7.2 Å or more apart and hardly couple, so they would be paramagnetic at all but the lowest temperatures."]}, "run_times": {"this_property": ["Our DFT code, r²SCAN+rVV10 single point with Bader charges (70 atoms, 60 k-points, spin-polarised): 6.6 min on 16 vCPUs (Intel Xeon)."]}}